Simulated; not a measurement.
{"film": "RhSi", "face": "MnP-type RhSi(011)", "precursor": "RhF6", "co_reactants": ["SiH4"], "about": "A calculated cycle of thermal atomic layer deposition (ALD), in growth on one face of the film itself, so it says nothing of nucleation on another material. Its values are calculated, and use a measurement only where they say so. The precursor and the process may never have been tried, and volatility wasn't calculated. * marks an adsorbed species, (g) a gas and (s) a solid. Formulas show which atoms are joined, and no multiple bonds.", "caveat": "In rev-vdW-DF2's tests of this slab with Cl, CO and an adatom, a finer k-mesh than the energies' moved an energy of adsorption by up to 0.02 eV (1.2%), and more held layers by 0.05 eV (3.8%), where the percentages are of those energies' mean size. The film is taken to be this form of the crystal, though it may grow in another, or be amorphous.", "series": ["Thermal ALD on MnP-type RhSi(011) with SiH4, in which the metal's precursor changes", "Thermal ALD on MnP-type RhSi(011) from RhF6, in which the co-reactant changes", "Thermal ALD from RhF6 and SiH4, in which the film or its face changes"], "conditions": "RhF6 at 10 Pa for 2 s, then SiH4 at 100 Pa for 10 s, each followed by 5 s in vacuum.", "method": {"slab": "The slab was cut from the crystal at rev-vdW-DF2's lattice (a = 5.570, b = 3.107, c = 6.393 Å), and is 7.0 Å thick, with its lowest 50% of atoms held and Si outermost. In rev-vdW-DF2 it had the lowest surface energy of 38 endings of 9 low-index faces that aren't polar, each in its smallest cell, at chemical potentials midway between those of the film's equilibria with its two neighbouring solids.", "dft": "Plane-wave PAW DFT in our DFT code. Each adsorbed fragment and each step was calculated alone on a slab about 11 to 14 Å wide. Learned potentials proposed poses and paths, and rev-vdW-DF2 gave the structures and the adsorbates' harmonic vibrations. r²SCAN+rVV10, optB88-vdW and RPBE are single points on those. optB88-vdW is close kin to rev-vdW-DF2, so their agreement shows little. RPBE has no dispersion, and can leave a molecule unbound on those structures, which acts as a false barrier to its landing, so its kinetics means little for bulky precursors.", "network": "The steps were listed by rule: the loss of each ligand, the scissions of small fragments, chosen transfers of H and of ligands, and the ways to volatile products. A step outside that list may be faster. A metal complex or silane that any of our cycles doses is taken only in the pose in which it lands, even where a step makes it on the face. Some have a form that is lower by 0.2 to about 2 eV, so such a step can be far too slow.", "rates": "Harmonic transition-state theory, on the adsorbates' own modes less a saddle's lowest, with those under 50 cm⁻¹ raised to that, and ideal gases with their full entropy. There's no tunnelling, and equivalent paths count once. Diffusion and a molecule's landing in its adsorbed state are assumed to have no barrier. An atom joins or leaves a solid, with no barrier, as a bare adatom. On a flat face a lone one usually lies well above the solid, so the last ligand may leave more easily at a real step or island. A metal atom can also do so with one of the face's O, as at a kink, and in a further run with one halogen. Either can give etching, which may or may not be real. Where DFT's layers of a compound film's own elements, or of Al or Zn, gather into islands, atoms also pass straight between those and the solids, which can speed etching as well as growth, though a step's values are a lone adatom's. Other atoms first have to leave theirs.", "simulation": "Our own mean-field rate equations, with 15 sites a nm² and nothing fitted to measurements, ran from the clean face for up to 100 cycles. Residues can go on building up for thousands, so even a growth that isn't marked as still changing may later fall, or stop. By-products never return, one with a metal, Si or B but no C or H leaves no faster than its vapour pressure in that functional allows (where it isn't also a reactant, and the calculated solids and 100 Pa of O2 can make it up; RPBE's is often many powers of ten above the others', and can give false etching), and the face keeps its structure. In a cycle, residues stay on top and block the face, and a solid that their chemical potentials favour is only noted. The precursor was also run by itself, on the steps that all its cycles on this face share, and once more with its metal's carbides, nitrides, oxides and phosphides free to grow and one atomic layer of the film within reach. Any carbon of its own can also become graphite, with no barrier, in a third such run, and in no other. In those three its own O, and its N except on a nitride, are crowded as its other fragments are. No other solid has a surface of its own, so the model can miss the growth of an oxide that ends a real window. The cycles ended sooner only where they repeated exactly, or were very slow to integrate. Any others are marked as still changing if their deposit varied by over 5% plus 0.005 atoms a nm² in the last 30, unless they swing. A swing's mean can depend on the time steps. The metal and each calculated compound of the film's two elements can grow, with no barrier to nucleation or to mixing, though a bare metal atom reaches a compound only through its pure solid, and one atomic layer of the earlier film can react in each cycle, or in the whole of a reactant's run by itself. Many windows rest on that depth. Si or B that nothing takes up stays adsorbed, so its dose limits itself by assumption. Bare foreign adatoms that are under 1e-20 a site name no solid, unless the face also holds islands of them, or bare carbon chains.", "crowding": "A fragment's binding weakens as in DFT's layers of it, or of one with the same two or more atoms other than H, and steeply beyond the densest, which a small cell can make too sharp for a large ligand. Any other, and NH3, is raised by the layer's spreading pressure times its van der Waals footprint, and if it's volatile by at most its binding. Any attraction in DFT's layers is left out, unless single atoms gather into islands. A gas with a calculated vapour pressure counts as volatile above 1e-4 Pa, a sharp switch that can itself start or stop the growth. Only this cycle's own layers lend their curves, so another cycle on this face may crowd the same fragment differently. A molecule that may lie on top of the layer takes almost no room, so one that evaporates slowly can pile up past a layer. A metal complex's saddle is raised as its reactants are, and any other by the mean of its two sides. There are no hydrogen bonds between unlike species, so NH3 and H2O are hindered too much. In 5678 of our rev-vdW-DF2 calculations of a fragment or a saddle in a layer of another, made after this rule was chosen, the mean rise was 0.52 eV, and 0.80 eV by this rule, whose mean error was 0.50 eV (77% of the rises' mean size). 40% of those layers were of O, CO, Cl or F, and 75% on pure metals. A full layer can jam, since a step's products need their whole size in it, which can give a false lack of growth. Growth can be very sensitive to those sizes: making one residue 7% smaller cut one cycle's a hundredfold, and giving fragments that differ only in H their own sizes, in place of one, moved some onsets by over 200 K, in several functionals alike. The model also assumes that H crowds only H, that bare metal atoms crowd only each other, that a co-reactant's own O, N, halogen, Si, B, Al or Zn species crowd only each other (but for O beside a halide or oxide precursor), and that all the rest crowd each other. In DFT's layers those groups do crowd each other. The assumption stands in for a real layer's defects and for reactions on top of it, so the groups' amounts can add up to more than a real face holds. One further run has a single group."}, "checks_against_measurements": ["This model missed our pass mark against published processes (70% of each outcome right, and temperatures within 50 K, better than guessing their median and 75% in order). So did an earlier version, whose cases guided its changes. It ran at its own doses, on flat faces, and is fitted to no case, but wasn't built blind to any. Growth counted, self-limited or not, at any temperature that the paper tried, unless one foreign solid stayed favoured. The figures are rev-vdW-DF2's. Its new cases are too few for a pass. Of 6 processes that grew the metal, it grew it in 3, but all of those are just old cases with one more dose. In 6 that grew an oxide or a nitride, it grew no metal, but nothing else either. For 7 precursors, its temperatures of decomposition were a mean 219 K from the published ones (42% of the absolute temperature; +162 K with its sign), or 120 K (23%; +40 K) if their carbon can become graphite, against 85 K for guessing their median. Many of the published ones are only upper bounds, and one is disputed. On the old cases, which are no test of the changes, it grew the metal in 19 of the 24 that did (RPBE in 4, and rev-vdW-DF2 in 2 if every adsorbate crowds every other), and wrongly in 3 of the 11 that didn't. It was off by 78 K (16%; +58 K) in 18 lowest reported temperatures of growth, against 47 K for guessing, and by 267 K (50%; +255 K) in 8 of decomposition, or 126 K (24%; +37 K) with graphite, against 86 K. Temperatures outside 50 to 650 °C count as those ends, and without graphite 9 of the 15 precursors didn't decompose below 650 °C. Most of the processes that grew the metal burn the ligands of Ru, Rh or Ir, and none confirms the model's growth from a chloride, or of a silicide or an aluminide.", "Against the tabulated enthalpies of 26 whole reactions of 12 precursors (halides, carbonyls and RuO₄), for each molecule of precursor, the mean absolute error was 1.57 eV (47% of the mean size) in rev-vdW-DF2, 1.59 (47%) in r²SCAN+rVV10, 1.94 (57%) in optB88-vdW and 1.76 (52%) in RPBE. Every one was too far uphill in every method, so the methods' spread doesn't show this error. VASP repeated three of them in all but RPBE, and was a further 0.05 to 0.36 eV uphill (2% to 13% of the error). In rev-vdW-DF2, 93 differences between them of over 0.3 eV (5.1 on average) were 15% off, and 95% had the right sign. So rev-vdW-DF2 missed our pass mark (0.5 eV and 15%). For 3 that burn two precursors' ligands, the mean absolute error was 5.53 eV (8.9% of the mean size) in rev-vdW-DF2, 4.46 (7.1%) in r²SCAN+rVV10, 5.67 (9.1%) in optB88-vdW and 4.88 (7.8%) in RPBE. So rev-vdW-DF2 missed our pass mark (the same).", "Against 15 barriers of small molecules on Ru, Rh, Ir and NiAl, derived from measurements (three are those of functionals that match molecular beams, one of them RPBE), the mean absolute error was 0.41 eV (46% of the mean size) in rev-vdW-DF2, 0.50 (55%) in r²SCAN+rVV10, 0.35 (39%) in optB88-vdW and 0.16 (18%) in RPBE. On average rev-vdW-DF2 put the 7 from the gas 0.56 eV (77%) too low, the 5 splittings on the surface 0.29 eV (31%) too low and the 3 recombinations 0.28 eV (22%) too high. In rev-vdW-DF2, 29 differences between them of over 0.2 eV (0.87 on average) were 58% off, and 86% had the right sign. So rev-vdW-DF2 missed our pass mark (0.2 eV and 25%, with differences under 50% off and 85% right in sign). RPBE met it. Trends between faces are barely tested. No measured case had a halogen, a precursor or a large ligand, or was on Mo or a silicide.", "Against 9 binding energies of H, O and small molecules on Ru, Rh and Ir, derived from measurements, the mean absolute error was 0.33 eV (29% of the mean size) in rev-vdW-DF2, 0.49 (43%) in r²SCAN+rVV10, 0.33 (29%) in optB88-vdW and 0.29 (25%) in RPBE. In rev-vdW-DF2, all of them were too strong. RPBE's error is mostly that of NH₃ and two alkanes, which it binds too weakly or not at all. In rev-vdW-DF2, 7 differences between them of over 0.2 eV (0.61 on average) were 25% off, and 100% had the right sign. So rev-vdW-DF2 missed our pass mark (0.2 eV and 25%, with differences under 50% off and 85% right in sign). Trends between faces are barely tested. No measured case had a halogen, a precursor or a large ligand, or was on Mo or a compound."], "this_network": {"fragments": 27, "steps": {"with a saddle": 27, "with no saddle on their lowest proposed path": 2, "with an estimated top": 6, "dropped, since a fragment of theirs falls apart by itself": 1}, "layers": 7}, "how_steps_are_given": "All are for the bare face, and count from reactants that lie apart, so crowding changes them. A rate is the constant times each reactant's coverage, and a landing's is for one site at its dose's pressure. The lists of fastest steps rank only scissions, chosen transfers and desorption, and not additions or most other reverse steps, which may be faster.", "cycle": {"simulation": "rev-vdW-DF2's at 250 °C", "outcome": "self-limited growth; a dose converts or removes nearly all of the main solid within reach, so the amounts may depend on that assumed depth", "its last cycle's balance for each Rh atom, to two figures, without traces but with side reactions, which an endless supply of gas can make huge": "1.1 RhF6(g) + 3.3 SiH4(g) → 0.33 Rh3Si4(s) + 0.96 SiF4(g) + 0.24 SiHF3(g) + 0.74 SiF2(g) + 6.4 H2(g)", "route": "One closed route along that cycle's net flows, for one unit of Rh3Si4. Others run beside it, so its net reaction needn't be the balance.", "net": {"reaction": "3 RhF6(g) + 17/2 SiH4(g) → Rh3Si4(s) + 9/2 SiF4(g) + 17 H2(g)", "electronic energy, and free energy at 200, 300 and 400 °C with each gas at 1 bar, in eV": {"rev-vdW-DF2": [-50.7, -55.94, -56.94, -57.97], "r²SCAN+rVV10": [-52.7, -57.94, -58.94, -59.98], "optB88-vdW": [-49.95, -55.19, -56.19, -57.22], "RPBE": [-47.72, -52.96, -53.96, -55.0]}, "by_other_methods": {"about": "Enthalpy at 298 K, partly from measurement. The gases and the solid's free atoms are in each method, in Gaussians, with rev-vdW-DF2's vibrations. The atoms condense by their elements' measured enthalpies of sublimation (CRC Handbook, 2000), and a compound forms from its elements in rev-vdW-DF2. It has no spin–orbit coupling, whose lowering of a heavy atom would put deposition further downhill. No rate or simulation uses it. Against the tabulated enthalpies of 12 reductions of gaseous halides and oxides by H₂, the mean absolute error was 0.46 eV (20% of the mean size) in ωB97M-V, 0.55 (23%) in ωB97M(2) and 0.35 (15%) in CCSD(T). So ωB97M-V missed our pass mark (0.5 eV and 15%). On the 26 reactions by which the slabs' methods were checked, the mean absolute error was 0.72 eV (21% of the mean size) in ωB97M-V, 0.85 (25%) in ωB97M(2) and 0.32 (9.4%) in CCSD(T). On the 3 that burn ligands, the mean absolute error was 1.68 eV (2.7% of the mean size) in ωB97M-V, 1.68 (2.7%) in ωB97M(2) and 0.32 (2.1%) in CCSD(T) (on the 1 that gave a value). No scored case had Rh or Ir.", "enthalpy_at_25_°C_eV": {"CCSD(T)": -62.9, "ωB97M-V": -61.27, "ωB97M(2)": -58.83}}}, "doses": [{"dose": "RhF6", "sum": "3 RhF6(g) + 6 Si* → 3/2 Rh2Si(s) + 9/2 SiF4(g)", "steps": [{"step": "RhF6(g) → RhF6*", "times": "3", "rev-vdW-DF2": [-6.28, 0.0, 3.7, 3.7, 3.7], "r²SCAN+rVV10": [-6.87, 0.0, 3.7, 3.7, 3.7], "optB88-vdW": [-6.59, 0.0, 3.7, 3.7, 3.7], "RPBE": [-5.44, 0.0, 3.7, 3.7, 3.7]}, {"step": "RhF6* → RhF5* + F*, with no saddle by assumption", "times": "3", "note": "Many starts of RhF6* fell apart as they relaxed on the learned potential PET-MAD, so the simulation lets it split and rejoin with no saddle, beside any path that has one. DFT didn't test that.", "reaction_energy_eV": {"rev-vdW-DF2": -2.76, "r²SCAN+rVV10": -3.01, "optB88-vdW": -2.75, "RPBE": -2.4}}, {"step": "RhF5* → RhF4* + F*", "times": "3", "note": "In DFT further bonds parted beyond its top.", "rev-vdW-DF2": [-2.28, 0.07, 11.7, 11.8, 11.9], "r²SCAN+rVV10": [-2.4, 0.14, 11.0, 11.2, 11.4], "optB88-vdW": [-2.3, 0.06, 11.8, 11.9, 12.0], "RPBE": [-2.24, 0.08, 11.6, 11.7, 11.8], "bonds_at_the_saddle": "Rh–F 2.19 Å", "log10_prefactor": 12.4}, {"step": "RhF4* → RhF3* + F*", "times": "3", "note": "In DFT further bonds parted beyond its top.", "rev-vdW-DF2": [-1.14, 0.04, 12.0, 12.0, 12.1], "r²SCAN+rVV10": [-1.02, 0.11, 11.2, 11.4, 11.5], "optB88-vdW": [-1.05, 0.03, 12.1, 12.1, 12.2], "RPBE": [-1.53, 0.05, 11.9, 11.9, 12.0], "bonds_at_the_saddle": "Rh–F 2.17 Å", "log10_prefactor": 12.4}, {"step": "RhF3* → Rh* + 3 F*", "times": "3", "note": "In DFT further bonds parted beyond its top. No minimum was found for RhF2*, whose pieces stand for it.", "rev-vdW-DF2": [-3.72, 0.05, 12.6, 12.6, 12.7], "r²SCAN+rVV10": [-3.7, 0.1, 12.1, 12.2, 12.3], "optB88-vdW": [-3.78, 0.04, 12.6, 12.7, 12.7], "RPBE": [-3.64, 0.01, 12.9, 13.0, 13.0], "bonds_at_the_saddle": "Rh–F 2.26 Å", "log10_prefactor": 13.1}, {"step": "Rh* → Rh(s)", "times": "3", "reaction_energy_eV": {"rev-vdW-DF2": -0.7, "r²SCAN+rVV10": -0.77, "optB88-vdW": -0.65, "RPBE": -0.54}}, {"step": "3/4 Rh(s) + Si* → 1/4 Rh3Si4(s)", "times": "4", "reaction_energy_eV": {"rev-vdW-DF2": -0.84, "r²SCAN+rVV10": -1.01, "optB88-vdW": -0.78, "RPBE": -0.84}}, {"step": "Rh3Si4(s) → 3 RhSi(s) + Si*", "reaction_energy_eV": {"rev-vdW-DF2": -0.31, "r²SCAN+rVV10": -0.2, "optB88-vdW": -0.33, "RPBE": -0.3}}, {"step": "5/2 RhSi(s) → 1/2 Rh5Si3(s) + Si*", "times": "6/5", "reaction_energy_eV": {"rev-vdW-DF2": 0.69, "r²SCAN+rVV10": 0.85, "optB88-vdW": 0.67, "RPBE": 0.67}}, {"step": "2 Rh5Si3(s) → 5 Rh2Si(s) + Si*", "times": "3/10", "reaction_energy_eV": {"rev-vdW-DF2": 0.78, "optB88-vdW": 0.72, "RPBE": 0.79}}, {"step": "Si* + F* → SiF*", "times": "9/2", "rev-vdW-DF2": [0.32, 0.94, 2.8, 4.5, 5.8], "r²SCAN+rVV10": [0.34, 1.12, 0.9, 3.0, 4.5], "optB88-vdW": [0.36, 0.93, 2.9, 4.7, 5.9], "RPBE": [0.29, 1.13, 0.8, 2.9, 4.4], "bonds_at_the_saddle": "F–Si 1.75 Å", "log10_prefactor": 12.8}, {"step": "SiF* + F* → SiF2*", "times": "9/2", "rev-vdW-DF2": [-0.12, 0.36, 8.6, 9.3, 9.7], "r²SCAN+rVV10": [-0.19, 0.39, 8.3, 9.0, 9.5], "optB88-vdW": [-0.12, 0.36, 8.6, 9.3, 9.7], "RPBE": [0.07, 0.57, 6.4, 7.4, 8.2], "bonds_at_the_saddle": "F–Si 2.29 Å", "log10_prefactor": 12.4}, {"step": "SiF2* + F* → SiF3*", "times": "9/2", "rev-vdW-DF2": [0.37, 0.48, 7.2, 8.1, 8.8], "r²SCAN+rVV10": [0.34, 0.5, 7.1, 8.0, 8.7], "optB88-vdW": [0.34, 0.5, 7.1, 8.0, 8.7], "RPBE": [0.42, 0.59, 6.1, 7.2, 8.0], "bonds_at_the_saddle": "Si–F 1.95 Å", "log10_prefactor": 12.4}, {"step": "SiF3* + F* → SiF4*", "times": "9/2", "rev-vdW-DF2": [1.02, 1.72, -5.6, -2.5, -0.2], "r²SCAN+rVV10": [1.1, 1.78, -6.3, -3.0, -0.7], "optB88-vdW": [1.0, 1.74, -5.9, -2.7, -0.4], "RPBE": [0.69, 1.73, -5.8, -2.6, -0.3], "bonds_at_the_saddle": "F–Si 1.73 Å", "log10_prefactor": 12.6}, {"step": "SiF4* → SiF4(g)", "times": "9/2", "rev-vdW-DF2": [0.23, 0.23, 12.8, 13.1, 13.1], "r²SCAN+rVV10": [0.3, 0.3, 12.1, 12.4, 12.7], "optB88-vdW": [0.32, 0.32, 11.9, 12.3, 12.6], "RPBE": [-0.1, 0.0, 13.0, 13.1, 13.1], "log10_prefactor": 15.1}]}, {"dose": "SiH4", "sum": "3/2 Rh2Si(s) + 17/2 SiH4(g) → Rh3Si4(s) + 17 H2(g) + 6 Si*", "steps": [{"step": "SiH4(g) → SiH4*", "times": "17/2", "rev-vdW-DF2": [-0.42, 0.0, 5.2, 5.1, 5.1], "r²SCAN+rVV10": [-0.51, 0.0, 5.2, 5.1, 5.1], "optB88-vdW": [-0.37, 0.0, 5.2, 5.1, 5.1], "RPBE": [0.14, 0.14, 1.1, 1.6, 1.9]}, {"step": "SiH4* → SiH3* + H*", "times": "17/2", "rev-vdW-DF2": [-1.01, 0.09, 12.1, 12.3, 12.4], "r²SCAN+rVV10": [-1.13, 0.12, 11.8, 12.0, 12.2], "optB88-vdW": [-0.97, 0.05, 12.5, 12.6, 12.7], "RPBE": [-0.95, 0.05, 12.5, 12.6, 12.7], "bonds_at_the_saddle": "Si–H 1.60 Å", "log10_prefactor": 13.1}, {"step": "SiH3* → SiH2* + H*", "times": "17/2", "rev-vdW-DF2": [-0.09, 0.2, 11.1, 11.4, 11.6], "r²SCAN+rVV10": [-0.11, 0.19, 11.1, 11.4, 11.7], "optB88-vdW": [-0.14, 0.19, 11.1, 11.4, 11.7], "RPBE": [-0.1, 0.2, 11.0, 11.4, 11.6], "bonds_at_the_saddle": "Si–H 1.99 Å", "log10_prefactor": 13.1}, {"step": "SiH2* → SiH* + H*", "times": "17/2", "rev-vdW-DF2": [0.03, 0.46, 8.1, 8.9, 9.5], "r²SCAN+rVV10": [0.0, 0.49, 7.8, 8.7, 9.3], "optB88-vdW": [0.04, 0.52, 7.4, 8.3, 9.0], "RPBE": [-0.13, 0.36, 9.2, 9.8, 10.2], "bonds_at_the_saddle": "Si–H 1.71 Å", "log10_prefactor": 12.9}, {"step": "SiH* → Si* + H*", "times": "17/2", "rev-vdW-DF2": [-0.23, 0.35, 9.7, 10.3, 10.7], "r²SCAN+rVV10": [-0.21, 0.38, 9.4, 10.1, 10.5], "optB88-vdW": [-0.28, 0.38, 9.4, 10.1, 10.5], "RPBE": [-0.21, 0.4, 9.1, 9.8, 10.3], "bonds_at_the_saddle": "Si–H 1.58 Å", "log10_prefactor": 13.4}, {"step": "5 Rh2Si(s) + Si* → 2 Rh5Si3(s)", "times": "3/10", "reaction_energy_eV": {"rev-vdW-DF2": -0.78, "optB88-vdW": -0.72, "RPBE": -0.79}}, {"step": "1/2 Rh5Si3(s) + Si* → 5/2 RhSi(s)", "times": "6/5", "reaction_energy_eV": {"rev-vdW-DF2": -0.69, "r²SCAN+rVV10": -0.85, "optB88-vdW": -0.67, "RPBE": -0.67}}, {"step": "3 RhSi(s) + Si* → Rh3Si4(s)", "reaction_energy_eV": {"rev-vdW-DF2": 0.31, "r²SCAN+rVV10": 0.2, "optB88-vdW": 0.33, "RPBE": 0.3}}, {"step": "2 H* → H2*", "times": "17", "note": "Its top is the highest of several saddles.", "rev-vdW-DF2": [0.52, 0.73, 6.4, 7.7, 8.5], "r²SCAN+rVV10": [0.69, 0.84, 5.3, 6.7, 7.7], "optB88-vdW": [0.55, 0.88, 4.9, 6.4, 7.5], "RPBE": [0.46, 0.84, 5.3, 6.7, 7.7], "bonds_at_the_saddle": "H–H 1.30 Å", "log10_prefactor": 14.1}, {"step": "H2* → H2(g)", "times": "17", "rev-vdW-DF2": [0.05, 0.05, 11.7, 11.7, 11.6], "r²SCAN+rVV10": [0.05, 0.05, 11.7, 11.7, 11.6], "optB88-vdW": [0.07, 0.07, 11.6, 11.5, 11.5], "RPBE": [-0.01, 0.0, 12.4, 12.3, 12.1], "log10_prefactor": 12.2}]}]}, "competing_reactions": {"fastest_steps_of_each_reactant_and_ligand": {"RhF6*": [{"step": "RhF6* → RhF5* + F*, with no saddle by assumption", "values": "as above"}, {"step": "RhF6* + Si* → RhF5* + SiF*", "note": "Its top isn't a converged saddle, but is held where a learned potential's was.", "rev-vdW-DF2": [-2.44, 0.0, 12.9, 12.8, 12.8], "r²SCAN+rVV10": [-2.67, 0.0, 13.0, 13.0, 13.0], "optB88-vdW": [-2.39, 0.01, 12.6, 12.6, 12.6], "RPBE": [-2.11, 0.1, 11.6, 11.8, 11.9], "log10_prefactor": 12.8}, {"step": "RhF6* → RhF5* + F*", "rev-vdW-DF2": [-2.76, 0.21, 10.6, 11.0, 11.3], "r²SCAN+rVV10": [-3.01, 0.15, 11.2, 11.5, 11.7], "optB88-vdW": [-2.75, 0.18, 10.9, 11.3, 11.5], "RPBE": [-2.4, 0.24, 10.3, 10.8, 11.1], "bonds_at_the_saddle": "Rh–F 2.60 Å", "log10_prefactor": 12.8}, {"step": "RhF6* → RhF6(g)", "rev-vdW-DF2": [6.28, 6.28, -50.5, -39.0, -31.0], "r²SCAN+rVV10": [6.87, 6.87, -56.8, -44.2, -35.4], "optB88-vdW": [6.59, 6.59, -53.8, -41.7, -33.3], "RPBE": [5.44, 5.44, -41.5, -31.6, -24.7], "log10_prefactor": 16.2}], "SiH4*": [{"step": "SiH4* → SiH3* + H*", "values": "as above"}, {"step": "SiH4* → SiH4(g)", "rev-vdW-DF2": [0.42, 0.42, 11.1, 11.7, 12.1], "r²SCAN+rVV10": [0.51, 0.51, 10.1, 10.9, 11.5], "optB88-vdW": [0.37, 0.37, 11.6, 12.2, 12.5], "RPBE": [-0.14, 0.0, 13.0, 13.1, 13.1], "log10_prefactor": 15.4}, {"step": "SiH4* + F* → SiH3* + HF*", "note": "Its top isn't a converged saddle, but is held where a learned potential's was.", "rev-vdW-DF2": [0.57, 2.9, 4.5, 5.6], "r²SCAN+rVV10": [0.64, 0.95, 2.2, 4.0, 5.2], "optB88-vdW": [0.7, 1.06, 1.0, 3.0, 4.3], "RPBE": [0.56, 1.03, 1.4, 3.3, 4.6], "log10_prefactor": 12.3}]}, "the_precursor_alone": {"about": "One dose and purge of the precursor on the clean face at 400 °C, in rev-vdW-DF2's simulation.", "gases_given_off_less_taken_up_per_nm2": {"RhF6(g)": -25, "RhF5(g)": 20, "SiF4(g)": 7.5, "RhF4(g)": 1.2, "F(g)": 0.01, "F2(g)": 0.0069}, "left_on_each_nm2": {"F*": 19, "Rh*": 0.093}, "doubt": "For its gases to leave at 400 °C, the model's crowding has to weaken their binding: RhF5's by at least 4.1 eV and RhF4's by at least 3.3 eV. On a real face they may stay, or react in another way.", "one_of_its_routes": "RhF6(g) → RhF5(g) + F*", "steps": [{"step": "RhF6(g) → RhF6*", "values": "as above"}, {"step": "RhF6* → RhF5* + F*, with no saddle by assumption", "values": "as above"}, {"step": "RhF5* → RhF5(g)", "rev-vdW-DF2": [6.74, 6.74, -53.0, -40.6, -32.0], "r²SCAN+rVV10": [7.4, 7.4, -59.9, -46.4, -36.9], "optB88-vdW": [6.97, 6.97, -55.4, -42.6, -33.7], "RPBE": [5.47, 5.47, -39.4, -29.4, -22.4], "log10_prefactor": 18.7}]}, "by_thermodynamics": {"RhF6": {"reaction": "21/4 RhSi(s) + RhF6(g) → 5/4 Rh5Si3(s) + 3/2 SiF4(g)", "electronic energy, and free energy at 200, 300 and 400 °C with each gas at 1 bar, in eV": {"rev-vdW-DF2": [-13.65, -14.09, -14.18, -14.28], "r²SCAN+rVV10": [-14.21, -14.65, -14.74, -14.84], "optB88-vdW": [-13.75, -14.18, -14.28, -14.37], "RPBE": [-13.3, -13.74, -13.84, -13.93]}}, "SiH4": {"reaction": "3 RhSi(s) + SiH4(g) → Rh3Si4(s) + 2 H2(g)", "electronic energy, and free energy at 200, 300 and 400 °C with each gas at 1 bar, in eV": {"rev-vdW-DF2": [-0.26, -0.77, -0.87, -0.97], "r²SCAN+rVV10": [-0.26, -0.77, -0.87, -0.97], "optB88-vdW": [-0.15, -0.66, -0.75, -0.85], "RPBE": [-0.06, -0.58, -0.67, -0.77]}}}, "decomposition_in_the_gas": {"method": "Single points in Gaussian bases in our DFT code, on PBE0-D3(BJ) structures, for the single steps that a search with the learned potential OrbMol-v2 found likeliest. Saddles have transition-state theory's rates, and bonds that break without one a ceiling, from rejoining at every collision. The rates are for 10 Pa of the vapour in 100 Pa of N2, and are forward ones alone, so less is lost where the products rejoin. Surfaces, chains and routes of several steps aren't counted, and can be far faster. Against 5 measured rates of silanes' and aluminium alkyls' eliminations at high pressure, the rates were off by a mean factor of 18.1 in ωB97M-V, 19.8 in PBE0-D3(BJ) and 86.0 in r²SCAN-D4. As free-energy barriers, in ωB97M-V, 8 differences between them of over 0.2 eV (0.68 on average) were 29% off, and 100% had the right sign. So ωB97M-V missed our pass mark (tenfold, with differences under 50% off and 85% right in sign). No transition metal's rate was checked, nor the slowing at low pressure. These rates aren't in the simulation.", "RhF6": {"fastest_at_400_°C": "RhF6 → RhF5 + F", "doubts": ["The total lacks RhF6 → RhF4 + F2, which has no rate but may be faster."], "log10 of a ceiling on the calculated channels' forward rate per second at 200, 300 and 400 °C": {"ωB97M-V": [-1.2, 1.2, 2.8], "PBE0-D3(BJ)": [-3.8, -0.8, 1.2], "r²SCAN-D4": [-11.2, -6.3, -3.1], "ωB97M(2)": [-4.0, -0.9, 1.1], "CCSD(T)": [-1.9, 0.7, 2.3]}}, "SiH4": {"fastest_at_400_°C": "SiH4 → SiH2 + H2", "doubts": ["This molecule is one of the check's. At 837 °C and high pressure, ωB97M-V's rate for single molecules is 7.4 times too slow."], "log10 of the calculated channels' forward rate per second at 200, 300 and 400 °C": {"ωB97M-V": [-13.9, -9.4, -6.3], "PBE0-D3(BJ)": [-14.8, -10.2, -6.9], "r²SCAN-D4": [-15.2, -10.5, -7.2], "ωB97M(2)": [-14.9, -10.2, -7.0], "CCSD(T)": [-14.4, -9.8, -6.7]}}}}, "simulated_growth": {"about": "Simulated every 25 °C. Growth is the metal's atoms a nm² in the last cycle, and counts from 0.15. It's unlimited, as in chemical vapour deposition, if it's over 30 or if a dose of the precursor by itself still deposits over a quarter as much after 200 to 1,900 s of it, on the shared steps, which lack any traps or routes that this cycle's add. That deposit may then still be changing, by tenfold or more. What one reactant deposits otherwise is named at about that share, and etching is a net loss of the metal. Such rates assume an endless supply of gas. Self-limited growth needn't be saturated, since the cycle may clear the residues that stop a reactant by itself. A window is where growth is self-limited, the metal's share of the deposit is within 9 at.% of the film's, the precursor doesn't go on depositing with its residues, and no foreign solid is named. One is named only if it's favoured at the end of every dose (in unlimited growth, of the precursor's), among the elements and the incomplete set of compounds, nearly all binary, that were calculated. The face also has to hold over one atom a nm² of each of its foreign elements, even if only in whole ligands, so a solid may be favoured within a window too. Of several, the one that gains most for each of its atoms is named, though another may be more stable. All four functionals put every checked deposition from a halide, a carbonyl or RuO4 too far uphill, by about half of its enthalpy's mean size, so a lack of growth, or etching, may be false even where they agree.", "doubt": "RhF4 or RhF5 leaves as fast as its vapour pressure in the model allows at 100 °C in rev-vdW-DF2; 150 to 200 °C in r²SCAN+rVV10; 125 to 175 °C in optB88-vdW. That rate is an upper bound, and the pressure can be several powers of ten off, so any etching, onset or end of growth there is unsure. In rev-vdW-DF2 at 250 °C more of the metal goes into Rh3Si4 than into RhSi. It counts as the film because the whole deposit is within 9 at.% of its composition. Up to 400 °C the film is etched as RhF5 in only some functionals (350 to 400 °C in RPBE), so that may be their error. In rev-vdW-DF2 at 100 to 400 °C a dose converts or removes nearly all of the main solid in the one layer within reach, so with a deeper reach it might go on. Near or below the simulated amounts of F*, DFT's layers rebuild the face or react, so their saturation is unsure, and a real face may go on reacting. Whether rev-vdW-DF2 has a window rests on which adsorbates are assumed to crowd each other.", "rev-vdW-DF2": {"°C": [100, 150, 200, 250, 350, 400], "Rh in a cycle": [5.4, 4.9, 10, 11, 11], "Si in a cycle": [6.6, 6.6, 14, 15, 15, 15, 15], "Rh from the precursor alone": [0, 0, 0, 0, 0, 0, 0]}, "r²SCAN+rVV10": {"°C": [100, 150, 200, 250, 350, 400], "Rh in a cycle": [4.3, 7.3, 8.9, 11], "Si in a cycle": [0.48, 9.7, 15, 16, 16, 16], "Rh from the precursor alone": [0, 0, 0, 0, 0, 0, 0]}, "optB88-vdW": {"°C": [100, 150, 200, 250, 350, 400], "Rh in a cycle": [7.7, 10, 10, 11, 11, 11], "Si in a cycle": [10, 14, 14, 15, 15, 15, 15], "Rh from the precursor alone": [0, 0, 0, 0, 0, 0, 0]}, "RPBE": {"outcomes": {"50 to 325 °C": "self-limited growth; a dose converts or removes nearly all of the main solid within reach, so the amounts may depend on that assumed depth", "350 to 650 °C": "etching; a dose converts or removes nearly all of the main solid within reach, so the amounts may depend on that assumed depth"}, "°C": [100, 150, 200, 250, 350, 400], "Rh in a cycle": [3.2, 4.6, 7.0, 9.9, 8.9, -7.5, -7.5], "Si in a cycle": [3.2, 4.7, 7.7, 13, -7.5, -7.5], "Rh from the precursor alone": [0, 0, 0, -0.16, "etches all within reach", "etches all within reach", "etches all within reach"]}, "rev-vdW-DF2, if every adsorbate crowds every other": {"50 to 75 °C": "no growth of RhSi", "100 to 475 °C": "no growth of RhSi, with solid RhF3 favoured", "500 to 625 °C": "no growth of RhSi", "650 °C": "etching"}, "rev-vdW-DF2, if a metal atom can join or leave the film with one halogen, as at a kink": {"50 to 75 °C": "self-limited growth, off the film's composition", "100 to 450 °C": "self-limited growth; a dose converts or removes nearly all of the main solid within reach, so the amounts may depend on that assumed depth", "475 to 650 °C": "etching; a dose converts or removes nearly all of the main solid within reach, so the amounts may depend on that assumed depth"}}, "one_simulated_cycle": {"about": "Cycle 4 of rev-vdW-DF2's simulation at 250 °C, on each nm². Only the largest amounts are given.", "doses": [{"dose": "RhF6", "gases_given_off_less_taken_up": {"RhF6(g)": -12, "SiF4(g)": 11, "SiF2(g)": 3.8, "RhF5(g)": 0.3, "RhF4(g)": 0.25}, "left_after_its_purge": {"F*": 19}, "change_in_solids": {"Rh2Si(s)": 8.8, "Rh3Si4(s)": -2.1, "Rh(s)": 0.29}}, {"dose": "SiH4", "gases_given_off_less_taken_up": {"H2(g)": 74, "SiH4(g)": -38, "SiF2(g)": 4.7, "SiHF3(g)": 2.7, "HF(g)": 0.12, "SiH3F(g)": 0.023}, "left_after_its_purge": {"Si*": 15, "F*": 1.4}, "change_in_solids": {"Rh2Si(s)": -8.8, "Rh3Si4(s)": 6.0, "Rh(s)": -0.29}}]}, "simulated_window_up_to_400_°C": {"rev-vdW-DF2": "100 to 400 °C", "r²SCAN+rVV10": "125 to 400 °C", "optB88-vdW": "50 to 400 °C", "RPBE": "50 to 325 °C", "agreement": "All have one, and share 125 to 325 °C.", "rev-vdW-DF2, if every adsorbate crowds every other": "none", "rev-vdW-DF2, if a metal atom can join or leave the film with one halogen, as at a kink": "100 to 400 °C", "caveat": "Within rev-vdW-DF2's window, a long dose of the precursor by itself favours solid RhF3. It might go on decomposing on that solid, which the model can't show, so a real window may end far lower.", "solids_within_a_cycle": "At 250 °C rev-vdW-DF2 favours solid RhF3 after RhF6, by 0.48 eV an atom. The model keeps such atoms on top, for another dose to remove, so a real film may be less pure, or that solid.", "self-limited growth, without the window's other conditions": {"rev-vdW-DF2": "50 to 400 °C", "r²SCAN+rVV10": "50 to 400 °C", "optB88-vdW": "50 to 400 °C", "RPBE": "50 to 325 °C"}}}